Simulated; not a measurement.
{"property": "migration barrier of a dopant or an impurity", "host": "CoSi2", "host_structure": "fluorite-type", "guest": "Au", "defect": "Au on a site of Co, paired with a vacancy of Co", "definition": "The highest point of the lowest path that was found on which the guest can travel without end in at least one direction, counted from the defect's lowest form (a form is a relaxed local minimum). As for diffusion in equilibrium, the path needn't pass through that form, though a guest that starts there has to get out of it first. Only paths on which the vacancy stays within 5.2 Å of the guest's site count, so the path has any way that the vacancy needs round the guest as well as their exchange. At most one host atom may be on a site of another element, and it has to stay near the guest. It leaves out the energy to form the vacancy.", "method": "Plane-wave PAW DFT in our DFT code, on the host's r²SCAN lattice, with the supercell fixed and all atoms free. Forms were relaxed from many starts and joined by climbing-image elastic bands, in r²SCAN at 420 eV, in 96 sites with 2×2×2 k-points. In all it took 52 relaxations and 76 bands in r²SCAN. r²SCAN's barrier is from single points on the deciding structures, at 520 eV with 5×5×5 k-points. It has no spin polarisation. There is no zero-point, thermal, spin–orbit or added dispersion term.", "known_errors": "r²SCAN missed 10 measured activation energies of solutes in Cu and Al by 0.23 eV on average (at worst 0.56 too low). No other host was checked. The search can miss a lower form or path. A second one, with other random starts and twice the effort, moved 3 of 97 barriers by over 0.1 eV. VASP, on the same structures, came within 0.02 eV of 18 r²SCAN barriers of closed-shell defects in hosts with a gap, on average, and 0.11 at worst.", "migration_barrier_eV": {"r2SCAN": 2.53}, "r2SCAN_barrier_is_for_travel": "in all three dimensions", "highest_hop_in_which_the_guest_moves": {"top_over_the_lowest_form_eV": {"r2SCAN": 2.29}, "top_over_its_own_lower_end_in_r2SCAN_as_relaxed_eV": 0.5}, "directions": {"about": "These are r²SCAN's as relaxed, and those by extent count from form A. Directions and planes are in the conventional cell, and stand for their equivalents, which together may span more dimensions than one path does. All but the lowest had a lighter search, and so are upper bounds.", "r2SCAN_barriers_by_extent_of_travel_eV": {"in all three dimensions": 2.43}}, "path": {"about": "Structures and energies here are r²SCAN's as relaxed, before the final single points, and energies count from form A. A letter stands for all of a form's copies by symmetry, and a hop may be taken either way. Up to five of the lowest forms are listed, with those on the path. Other atoms than those named may lie well off their sites.", "forms": {"A": {"r2SCAN_energy_eV": 0.0, "is": "Au on a site of Co, with a site of Co empty 3.8 Å from its own. Nearest to the guest are 8 Si at 2.50 to 2.52 Å."}, "B": {"r2SCAN_energy_eV": 0.54, "is": "Au 0.5 Å from a site of Si, with a site of Co empty 2.3 Å from its own, and a host atom on another element's site. Nearest to the guest are 4 Si at 2.48 to 2.49 Å, 2 Co at 2.58 Å and 3 Si at 2.96 to 3.07 Å."}, "C": {"r2SCAN_energy_eV": 0.58, "is": "Au 0.5 Å from a site of Co, with a site of Si empty 2.3 Å from its own, and a host atom on another element's site. Nearest to the guest are 6 Si at 2.41 to 2.61 Å and 1 Si at 2.84 Å."}, "D": {"r2SCAN_energy_eV": 1.39, "is": "Au on a site of Co, with a site of Co empty 3.8 Å from its own. Nearest to the guest are 8 Si at 2.48 to 2.57 Å and 1 Co at 2.65 Å."}, "E": {"r2SCAN_energy_eV": 1.61, "is": "Au on a site of Co, with a site of Co empty 3.8 Å from its own. Nearest to the guest are 8 Si at 2.46 to 2.58 Å and 1 Co at 2.62 Å."}, "F": {"r2SCAN_energy_eV": 1.67, "is": "Au on a site of Si, with a site of Co empty 2.3 Å from its own, and a host atom on another element's site. Nearest to the guest are 4 Si at 2.38 to 2.58 Å, 2 Co at 2.51 to 2.57 Å and 3 Si at 2.84 to 2.89 Å."}, "G": {"r2SCAN_energy_eV": 1.68, "is": "Au on a site of Co, with a site of Si empty 2.3 Å from its own, and a host atom on another element's site. Nearest to the guest are 7 Si at 2.41 to 2.65 Å and 1 Co at 2.61 Å."}}, "hops": [{"hop": 1, "between": ["A", "D"], "largest_moves": "Co by 2.5 Å", "r2SCAN_energies_along_it_eV": [0.0, 0.18, 0.87, 1.81, 2.43, 2.28, 1.9, 1.52, 1.39], "is_the_highest": true}, {"hop": 2, "between": ["D", "G"], "largest_moves": "Si by 1.6 Å", "r2SCAN_energies_along_it_eV": [1.39, 1.47, 1.66, 1.76, 1.72, 1.68]}, {"hop": 3, "between": ["G", "F"], "largest_moves": "Au by 2.0 Å", "r2SCAN_energies_along_it_eV": [1.68, 1.92, 2.17, 2.04, 1.78, 1.67]}, {"hop": 4, "between": ["A", "C"], "largest_moves": "Si by 1.8 Å and Au by 0.4 Å", "r2SCAN_energies_along_it_eV": [0.0, 0.14, 0.34, 0.54, 0.63, 0.58]}, {"hop": 5, "between": ["C", "B"], "largest_moves": "Au by 1.3 Å", "r2SCAN_energies_along_it_eV": [0.58, 0.64, 0.61, 0.56, 0.54]}, {"hop": 6, "between": ["B", "B"], "largest_moves": "Si by 2.3 Å, Si by 2.2 Å and Au by 0.9 Å", "r2SCAN_energies_along_it_eV": [0.54, 0.75, 1.29, 1.8, 1.95, 1.79, 1.28, 0.74, 0.54]}], "a_sequence_of_hops_that_repeats": [1, 2, 3, 3, 2, 1, 4, 5, 6, 5, 4], "at_the_highest_saddle": "Nearest to the guest are 8 Si at 2.46 to 2.57 Å and 1 Co at 2.76 Å."}, "r2SCAN_as_relaxed_by_sites_in_the_supercell_eV": {"96": 2.43}, "structures": {"about": "The cells are the host's r²SCAN ones. The atoms are those within 4.5 Å of the guest, in Å from it, as r²SCAN relaxed them. The saddle needn't lie beside the lowest form.", "space_group": "Fm-3m (225)", "conventional_cell_ang": [[5.315, 0.0, 0.0], [0.0, 5.315, 0.0], [0.0, 0.0, 5.315]], "supercell_ang": [[0.0, -10.63, 0.0], [-10.63, 0.0, 0.0], [0.0, 0.0, -10.63]], "lowest_form": ["Au 0.00 0.00 0.00", "Si -1.48 1.48 -1.36", "Si -1.48 1.48 1.36", "Si 1.50 1.40 1.44", "Si -1.40 -1.50 1.44", "Si 1.50 1.40 -1.44", "Si -1.40 -1.50 -1.44", "Si 1.47 -1.47 1.43", "Si 1.47 -1.47 -1.43", "Co 0.01 2.63 2.63", "Co 0.01 2.63 -2.63", "Co -2.63 -0.01 2.63", "Co -2.63 -0.02 -2.64", "Co 2.72 2.63 0.00", "Co -2.63 -2.72 0.00", "Co 0.04 -2.71 2.67", "Co 2.71 -0.04 2.67", "Co 0.04 -2.71 -2.67", "Co 2.71 -0.04 -2.67", "Co 2.71 -2.71 0.00", "Si -3.97 1.30 -1.34", "Si -1.30 3.97 -1.34", "Si -3.97 1.30 1.34", "Si -1.29 1.29 4.00", "Si -1.30 3.98 1.34", "Si -1.29 1.29 -4.00", "Si 1.39 3.97 -1.33", "Si -3.97 -1.39 -1.33", "Si -3.97 -1.39 1.33", "Si 1.39 3.97 1.33", "Si 1.36 1.30 4.00", "Si -1.30 -1.36 4.00", "Si 1.36 1.30 -4.00", "Si -1.30 -1.36 -4.00", "Si 4.03 1.29 -1.34", "Si -1.29 -4.03 1.34", "Si 4.03 1.29 1.34", "Si -1.29 -4.03 -1.34", "Si 1.37 -1.37 4.01", "Si 1.37 -1.37 -4.01", "Si 4.05 -1.36 1.32", "Si 4.05 -1.36 -1.32", "Si 1.36 -4.05 1.32", "Si 1.36 -4.05 -1.32"], "highest_saddle": ["Au 0.00 0.00 0.00", "Si -1.40 -1.56 1.29", "Si 1.64 1.46 1.13", "Si 1.47 -1.55 1.28", "Si -1.38 -1.47 -1.55", "Si -1.71 1.65 0.92", "Si -1.48 1.45 -1.51", "Si 1.48 1.39 -1.56", "Si 1.44 -1.45 -1.55", "Co -0.06 1.26 2.46", "Co -2.51 0.04 2.46", "Co 2.60 -0.02 2.51", "Co 0.03 -2.77 2.52", "Co -2.64 -2.74 -0.14", "Co 0.01 2.61 -2.77", "Co -2.62 -0.02 -2.78", "Co 2.70 -2.72 -0.15", "Co 2.77 2.69 -0.19", "Co 2.68 -0.03 -2.82", "Co 0.03 -2.68 -2.82", "Si -1.31 -1.42 3.84", "Si -1.31 3.92 1.18", "Si 1.36 -1.43 3.86", "Si -3.95 -1.37 1.19", "Si 1.43 3.97 1.14", "Si -4.03 1.28 1.19", "Si 4.02 -1.36 1.18", "Si 4.05 1.29 1.18", "Si -1.31 -4.07 1.18", "Si -3.99 1.28 -1.48", "Si 1.37 -4.07 1.16", "Si -3.97 -1.38 -1.47", "Si -1.32 3.98 -1.51", "Si 1.52 1.31 4.00", "Si 1.39 3.98 -1.51", "Si -1.28 -4.03 -1.47", "Si 4.04 1.29 -1.50", "Si 4.03 -1.36 -1.47"]}, "warnings_in_any_run_including_those_set_aside": {"cutoff_below_recommended": "The cutoff of 420 eV is below the recommended 500 eV.", "neb_end_point": "The last end point is at least 1.576 eV higher than another geometry on the same side of the energy maximum, so the barrier from this end point is underestimated."}, "run_times": ["a stretch of the search, which is many r²SCAN relaxations and elastic bands, in our DFT code, 6 runs (95 atoms): 1,033 to 6,655 s each on 16 vCPUs (AMD EPYC).", "r²SCAN single point, at the higher cutoff and on the finer mesh, in our DFT code, 3 runs (95 atoms): 425 to 542 s each on 16 vCPUs (AMD EPYC)."]}